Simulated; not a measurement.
{"series": "The resistance of the Σ19 (32-50)[0001] symmetric tilt boundary in hcp conductors", "what_changes": "the conductor, and with it any crystal structure and the boundary's lowest form, such as which element lies on its plane", "about": "These values are gathered from the members' own records, and the series may have further members that aren't given here. A pair of members is compared in the methods that have both. The methods disagree on it if two put it in opposite orders, each by more than any stated margin, and it's otherwise too close to tell if one is within that margin. Signs are counted likewise. A percentage is null where the mean size is within the margin. Agreement between methods doesn't show that they're right.", "quantities": [{"quantity": "the specific resistance at 300 K, in fΩ m²", "methods_and_checks": [{"for": ["Co (hcp)"], "about": "The resistance leaves out the perfect crystals' ballistic one. In a magnet each spin's resistance is found alone, and the two are combined in parallel. This method missed its lab check. As a share of what measured polycrystals show for each boundary crossed, which is itself uncertain by up to twofold, the median resistance of clean coincidence boundaries was about 90% in Al, 20% in Cu and 20% in Ni. Against less certain measurements it was about 50% in Au and 80% in Mo. Aluminium's coherent twin resisted 9 times as much as in its one measurement, in each of two programs. Earlier studies by this method missed too, as real boundaries in bulk metals resisted more than the calculated ones."}, {"for": ["Hf (hcp)"], "about": "Landauer transmission from plane-wave DFT, in r²SCAN, PBEsol, LAK (the meta-GGA of Lebeda, Aschebrock and Kümmel) and PBEsol+SOC (with spin–orbit coupling), across one flat, ordered boundary that r²SCAN relaxed from potentials' proposals. The resistance leaves out the perfect crystals' ballistic one. This method missed its lab check. As a share of what measured polycrystals show for each boundary crossed, which is itself uncertain by up to twofold, the median resistance of clean coincidence boundaries was about 90% in Al, 20% in Cu and 20% in Ni. Against less certain measurements it was about 50% in Au and 80% in Mo. Aluminium's coherent twin resisted 9 times as much as in its one measurement, in each of two programs. Earlier studies by this method missed too, as real boundaries in bulk metals resisted more than the calculated ones."}, {"for": ["Ru (hcp)", "Zr (hcp)"], "about": "Landauer transmission from plane-wave DFT, in r²SCAN, PBEsol and LAK (the meta-GGA of Lebeda, Aschebrock and Kümmel), across one flat, ordered boundary that r²SCAN relaxed from potentials' proposals. The resistance leaves out the perfect crystals' ballistic one. This method missed its lab check. As a share of what measured polycrystals show for each boundary crossed, which is itself uncertain by up to twofold, the median resistance of clean coincidence boundaries was about 90% in Al, 20% in Cu and 20% in Ni. Against less certain measurements it was about 50% in Au and 80% in Mo. Aluminium's coherent twin resisted 9 times as much as in its one measurement, in each of two programs. Earlier studies by this method missed too, as real boundaries in bulk metals resisted more than the calculated ones."}], "members": [{"member": "Co (hcp)"}, {"member": "Hf (hcp)", "note": "The bicrystal in which it was searched was distorted even in its grains' middles, so thicker grains may have another form.", "r²SCAN": 1.58, "PBEsol": 1.54, "LAK": 1.67, "PBEsol+SOC": 1.71}, {"member": "Ru (hcp)", "note": "Few or none of the search's random starts led straight to this form, so a lower one may well exist.", "r²SCAN": 0.409, "PBEsol": 0.411, "LAK": 0.41}, {"member": "Zr (hcp)", "note": "Few or none of the search's random starts led straight to this form, so a lower one may well exist. A lower candidate was set aside, since its grains had distorted to their middles or its relaxation hadn't ended. The bicrystal in which it was searched was distorted even in its grains' middles, so thicker grains may have another form. An atom moved by 0.4 Å in the last relaxation, so this form differs from the bicrystal's.", "r²SCAN": 2.71, "PBEsol": 2.55, "LAK": 2.75}]}]}